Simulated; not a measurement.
{"formula": "RbHf2Br9", "space_group": "P2/c", "property": "infrared spectrum", "method": {"name": "r²SCAN+rVV10, from the harmonic vibrations at Γ and the Born charges, with the response to a field in r²SCAN", "program": "dft", "known_error": "In our tests of r²SCAN on 200 measured infrared and Raman lines of 41 crystals, half of the frequencies were within 1.6% and nine in ten within 7%, soft ones worst, but no intensity was compared with a measurement."}, "notes": ["By symmetry, the optical modes are 17Ag + 19Bg, seen in Raman spectra alone; and 16Au + 17Bu, seen in infrared spectra alone.", "Only a few kinds of bond are examined in naming a mode's motion, so it may also stretch others.", "The lines are at their harmonic, transverse frequencies. Stability away from Γ wasn't calculated. Intensities are areas, averaged over directions and for a mole of the formula as it's written. A relative one has the largest as 100, and is null where symmetry forbids the line. Brackets give the direction of the field that is absorbed. Only the main shares of the kinetic energy are given.", "The values leave out spin–orbit coupling.", "The remaining notes are on the crystal's structure and ground state.", "The gap of a halide in r²SCAN+rVV10 is typically 25 to 35% too narrow, by our tests."], "caution": "Some of these results are doubtful; see the notes after them.", "structure": {"cell": {"a": 9.884, "b": 6.639, "c": 12.816, "beta": 112.66}, "sites": [["Rb", "2e", 0, 0.0885, 0.25], ["Hf", "4g", 0.3222, 0.2433, 0.6315], ["Br", "2f", 0.5, 0.4535, 0.25], ["Br", "4g", 0.1034, 0.3977, 0.6552], ["Br", "4g", 0.2001, 0.0884, 0.0548], ["Br", "4g", 0.2904, 0.4007, 0.4469], ["Br", "4g", 0.4124, 0.0873, 0.8464]], "relaxed_in": "r²SCAN+rVV10", "starting_structure": "a calculated one from the Materials Project"}, "values": {"infrared_active_lines": 33, "strongest_line_cm-1": 221, "its_intensity_km_per_mol": 272, "total_intensity_km_per_mol": 1142, "highest_polar_longitudinal_frequency_cm-1": 251, "lines": [{"frequency_cm-1": 26, "symmetry": "Bu (⊥ b)", "relative_intensity": 2, "raman_active": false, "kinetic_energy": "Br 67%, Hf 25%", "motion": "turns Hf₂Br₉ groups"}, {"frequency_cm-1": 30, "symmetry": "Ag", "relative_intensity": null, "raman_active": true, "kinetic_energy": "Br 59%, Hf 36%", "motion": "shifts Hf₂Br₉ groups"}, {"frequency_cm-1": 31, "symmetry": "Bg", "relative_intensity": null, "raman_active": true, "kinetic_energy": "Br 57%, Hf 28%", "motion": "turns Hf₂Br₉ groups"}, {"frequency_cm-1": 31, "symmetry": "Bg", "relative_intensity": null, "raman_active": true, "kinetic_energy": "Br 42%, Rb 36%, Hf 22%"}, {"frequency_cm-1": 33, "symmetry": "Au (∥ b)", "relative_intensity": 1, "raman_active": false, "kinetic_energy": "Br 63%, Rb 23%", "motion": "turns Hf₂Br₉ groups"}, {"frequency_cm-1": 34, "symmetry": "Bu (⊥ b)", "relative_intensity": 0, "raman_active": false, "kinetic_energy": "Br 95%", "motion": "turns Hf₂Br₉ groups"}, {"frequency_cm-1": 35, "symmetry": "Bg", "relative_intensity": null, "raman_active": true, "kinetic_energy": "Br 49%, Hf 33%, Rb 18%", "motion": "shifts Hf₂Br₉ groups"}, {"frequency_cm-1": 37, "symmetry": "Ag", "relative_intensity": null, "raman_active": true, "kinetic_energy": "Rb 63%, Br 34%"}, {"frequency_cm-1": 41, "symmetry": "Ag", "relative_intensity": null, "raman_active": true, "kinetic_energy": "Br 55%, Hf 33%", "motion": "turns Hf₂Br₉ groups"}, {"frequency_cm-1": 43, "symmetry": "Au (∥ b)", "relative_intensity": 2, "raman_active": false, "kinetic_energy": "Rb 54%, Br 32%"}, {"frequency_cm-1": 44, "symmetry": "Bu (⊥ b)", "relative_intensity": 10, "raman_active": false, "kinetic_energy": "Rb 89%"}, {"frequency_cm-1": 45, "symmetry": "Bg", "relative_intensity": null, "raman_active": true, "kinetic_energy": "Br 47%, Rb 42%"}, {"frequency_cm-1": 48, "symmetry": "Bu (⊥ b)", "relative_intensity": 14, "raman_active": false, "kinetic_energy": "Rb 76%, Br 20%"}, {"frequency_cm-1": 50, "symmetry": "Bg", "relative_intensity": null, "raman_active": true, "kinetic_energy": "Br 55%, Rb 37%"}, {"frequency_cm-1": 51, "symmetry": "Bg", "relative_intensity": null, "raman_active": true, "kinetic_energy": "Br 63%, Rb 28%"}, {"frequency_cm-1": 55, "symmetry": "Ag", "relative_intensity": null, "raman_active": true, "kinetic_energy": "Br 90%", "motion": "bends Hf₂Br₉ groups"}, {"frequency_cm-1": 55, "symmetry": "Bg", "relative_intensity": null, "raman_active": true, "kinetic_energy": "Br 86%", "motion": "bends Hf₂Br₉ groups"}, {"frequency_cm-1": 56, "symmetry": "Au (∥ b)", "relative_intensity": 0, "raman_active": false, "kinetic_energy": "Br 90%", "motion": "bends Hf₂Br₉ groups"}, {"frequency_cm-1": 57, "symmetry": "Au (∥ b)", "relative_intensity": 0, "raman_active": false, "kinetic_energy": "Br 97%", "motion": "bends Hf₂Br₉ groups"}, {"frequency_cm-1": 60, "symmetry": "Bg", "relative_intensity": null, "raman_active": true, "kinetic_energy": "Br 93%", "motion": "bends Hf₂Br₉ groups"}, {"frequency_cm-1": 61, "symmetry": "Ag", "relative_intensity": null, "raman_active": true, "kinetic_energy": "Br 94%", "motion": "bends Hf₂Br₉ groups"}, {"frequency_cm-1": 62, "symmetry": "Bu (⊥ b)", "relative_intensity": 1, "raman_active": false, "kinetic_energy": "Br 79%, Hf 17%", "motion": "bends Hf₂Br₉ groups"}, {"frequency_cm-1": 63, "symmetry": "Au (∥ b)", "relative_intensity": 0, "raman_active": false, "kinetic_energy": "Br 65%, Hf 33%", "motion": "bends Hf₂Br₉ groups"}, {"frequency_cm-1": 66, "symmetry": "Bu (⊥ b)", "relative_intensity": 2, "raman_active": false, "kinetic_energy": "Br 88%", "motion": "bends Hf₂Br₉ groups"}, {"frequency_cm-1": 68, "symmetry": "Bu (⊥ b)", "relative_intensity": 0, "raman_active": false, "kinetic_energy": "Br 99%", "motion": "bends Hf₂Br₉ groups"}, {"frequency_cm-1": 69, "symmetry": "Ag", "relative_intensity": null, "raman_active": true, "kinetic_energy": "Br 66%, Hf 28%", "motion": "bends Hf₂Br₉ groups"}, {"frequency_cm-1": 69, "symmetry": "Bg", "relative_intensity": null, "raman_active": true, "kinetic_energy": "Br 67%, Hf 29%", "motion": "bends Hf₂Br₉ groups"}, {"frequency_cm-1": 75, "symmetry": "Au (∥ b)", "relative_intensity": 0, "raman_active": false, "kinetic_energy": "Br 85%", "motion": "bends Hf₂Br₉ groups"}, {"frequency_cm-1": 81, "symmetry": "Ag", "relative_intensity": null, "raman_active": true, "kinetic_energy": "Br 84%, Hf 16%", "motion": "bends Hf₂Br₉ groups"}, {"frequency_cm-1": 82, "symmetry": "Bu (⊥ b)", "relative_intensity": 0, "raman_active": false, "kinetic_energy": "Br 85%", "motion": "bends Hf₂Br₉ groups"}, {"frequency_cm-1": 83, "symmetry": "Bg", "relative_intensity": null, "raman_active": true, "kinetic_energy": "Br 93%", "motion": "bends Hf₂Br₉ groups"}, {"frequency_cm-1": 84, "symmetry": "Au (∥ b)", "relative_intensity": 0, "raman_active": false, "kinetic_energy": "Br 86%", "motion": "bends Hf₂Br₉ groups"}, {"frequency_cm-1": 85, "symmetry": "Ag", "relative_intensity": null, "raman_active": true, "kinetic_energy": "Br 95%", "motion": "bends Hf₂Br₉ groups"}, {"frequency_cm-1": 86, "symmetry": "Bu (⊥ b)", "relative_intensity": 3, "raman_active": false, "kinetic_energy": "Br 90%", "motion": "bends Hf₂Br₉ groups"}, {"frequency_cm-1": 87, "symmetry": "Bg", "relative_intensity": null, "raman_active": true, "kinetic_energy": "Br 93%", "motion": "bends Hf₂Br₉ groups"}, {"frequency_cm-1": 87, "symmetry": "Au (∥ b)", "relative_intensity": 4, "raman_active": false, "kinetic_energy": "Br 89%", "motion": "bends Hf₂Br₉ groups"}, {"frequency_cm-1": 88, "symmetry": "Ag", "relative_intensity": null, "raman_active": true, "kinetic_energy": "Br 92%", "motion": "bends Hf₂Br₉ groups"}, {"frequency_cm-1": 94, "symmetry": "Bu (⊥ b)", "relative_intensity": 13, "raman_active": false, "kinetic_energy": "Br 76%, Hf 23%", "motion": "bends Hf₂Br₉ groups"}, {"frequency_cm-1": 100, "symmetry": "Bg", "relative_intensity": null, "raman_active": true, "kinetic_energy": "Br 87%", "motion": "bends Hf₂Br₉ groups"}, {"frequency_cm-1": 104, "symmetry": "Au (∥ b)", "relative_intensity": 5, "raman_active": false, "kinetic_energy": "Br 86%", "motion": "bends Hf₂Br₉ groups"}, {"frequency_cm-1": 104, "symmetry": "Bg", "relative_intensity": null, "raman_active": true, "kinetic_energy": "Br 88%", "motion": "bends Hf₂Br₉ groups"}, {"frequency_cm-1": 104, "symmetry": "Ag", "relative_intensity": null, "raman_active": true, "kinetic_energy": "Br 86%", "motion": "bends Hf₂Br₉ groups"}, {"frequency_cm-1": 105, "symmetry": "Bu (⊥ b)", "relative_intensity": 4, "raman_active": false, "kinetic_energy": "Br 85%", "motion": "bends Hf₂Br₉ groups"}, {"frequency_cm-1": 110, "symmetry": "Ag", "relative_intensity": null, "raman_active": true, "kinetic_energy": "Br 54%, Hf 46%", "motion": "bends Hf₂Br₉ groups"}, {"frequency_cm-1": 110, "symmetry": "Au (∥ b)", "relative_intensity": 0, "raman_active": false, "kinetic_energy": "Br 54%, Hf 46%", "motion": "bends Hf₂Br₉ groups"}, {"frequency_cm-1": 129, "symmetry": "Au (∥ b)", "relative_intensity": 0, "raman_active": false, "kinetic_energy": "Br 99%", "motion": "stretches Hf–Br antisymmetrically"}, {"frequency_cm-1": 129, "symmetry": "Bu (⊥ b)", "relative_intensity": 0, "raman_active": false, "kinetic_energy": "Br 99%", "motion": "stretches Hf–Br antisymmetrically"}, {"frequency_cm-1": 130, "symmetry": "Bg", "relative_intensity": null, "raman_active": true, "kinetic_energy": "Br 99%", "motion": "stretches Hf–Br antisymmetrically"}, {"frequency_cm-1": 131, "symmetry": "Ag", "relative_intensity": null, "raman_active": true, "kinetic_energy": "Br 100%", "motion": "stretches Hf–Br antisymmetrically"}, {"frequency_cm-1": 155, "symmetry": "Bu (⊥ b)", "relative_intensity": 32, "raman_active": false, "kinetic_energy": "Br 87%", "motion": "stretches Hf–Br"}, {"frequency_cm-1": 161, "symmetry": "Bg", "relative_intensity": null, "raman_active": true, "kinetic_energy": "Br 93%", "motion": "stretches Hf–Br"}, {"frequency_cm-1": 162, "symmetry": "Au (∥ b)", "relative_intensity": 7, "raman_active": false, "kinetic_energy": "Br 94%", "motion": "stretches Hf–Br"}, {"frequency_cm-1": 163, "symmetry": "Ag", "relative_intensity": null, "raman_active": true, "kinetic_energy": "Br 95%", "motion": "stretches Hf–Br"}, {"frequency_cm-1": 164, "symmetry": "Bu (⊥ b)", "relative_intensity": 53, "raman_active": false, "kinetic_energy": "Br 76%, Hf 24%", "motion": "stretches Hf–Br"}, {"frequency_cm-1": 169, "symmetry": "Bg", "relative_intensity": null, "raman_active": true, "kinetic_energy": "Br 72%, Hf 27%", "motion": "stretches Hf–Br"}, {"frequency_cm-1": 195, "symmetry": "Au (∥ b)", "relative_intensity": 0, "raman_active": false, "kinetic_energy": "Br 91%", "motion": "stretches Hf–Br symmetrically"}, {"frequency_cm-1": 195, "symmetry": "Ag", "relative_intensity": null, "raman_active": true, "kinetic_energy": "Br 90%", "motion": "stretches Hf–Br symmetrically"}, {"frequency_cm-1": 214, "symmetry": "Bu (⊥ b)", "relative_intensity": 18, "raman_active": false, "kinetic_energy": "Br 71%, Hf 29%", "motion": "stretches Hf–Br antisymmetrically"}, {"frequency_cm-1": 214, "symmetry": "Bg", "relative_intensity": null, "raman_active": true, "kinetic_energy": "Br 72%, Hf 28%", "motion": "stretches Hf–Br antisymmetrically"}, {"frequency_cm-1": 218, "symmetry": "Bu (⊥ b)", "relative_intensity": 62, "raman_active": false, "kinetic_energy": "Br 80%, Hf 20%", "motion": "stretches Hf–Br"}, {"frequency_cm-1": 220, "symmetry": "Ag", "relative_intensity": null, "raman_active": true, "kinetic_energy": "Br 69%, Hf 31%", "motion": "stretches Hf–Br antisymmetrically"}, {"frequency_cm-1": 221, "symmetry": "Au (∥ b)", "relative_intensity": 100, "raman_active": false, "kinetic_energy": "Br 64%, Hf 36%", "motion": "stretches Hf–Br antisymmetrically"}, {"frequency_cm-1": 224, "symmetry": "Bg", "relative_intensity": null, "raman_active": true, "kinetic_energy": "Br 81%, Hf 19%", "motion": "stretches Hf–Br"}, {"frequency_cm-1": 228, "symmetry": "Au (∥ b)", "relative_intensity": 0, "raman_active": false, "kinetic_energy": "Br 73%, Hf 27%", "motion": "stretches Hf–Br"}, {"frequency_cm-1": 229, "symmetry": "Ag", "relative_intensity": null, "raman_active": true, "kinetic_energy": "Br 65%, Hf 35%", "motion": "stretches Hf–Br antisymmetrically"}, {"frequency_cm-1": 230, "symmetry": "Bu (⊥ b)", "relative_intensity": 83, "raman_active": false, "kinetic_energy": "Br 71%, Hf 29%", "motion": "stretches Hf–Br"}, {"frequency_cm-1": 239, "symmetry": "Ag", "relative_intensity": null, "raman_active": true, "kinetic_energy": "Br 72%, Hf 28%", "motion": "stretches Hf–Br symmetrically"}, {"frequency_cm-1": 242, "symmetry": "Bg", "relative_intensity": null, "raman_active": true, "kinetic_energy": "Br 62%, Hf 38%", "motion": "stretches Hf–Br"}, {"frequency_cm-1": 244, "symmetry": "Au (∥ b)", "relative_intensity": 2, "raman_active": false, "kinetic_energy": "Br 69%, Hf 31%", "motion": "stretches Hf–Br"}]}, "ground_state": {"method": "r²SCAN+rVV10", "program": "dft", "energy_above_hull_meV_per_atom": 3, "magnetic_order": "none"}, "notes_on_the_results": {"notes": ["The second strongest line, at 230 cm⁻¹, is 83% as strong as the strongest, so a small error could make them change places.", "The Born charges, as means over directions and each element's atoms, are 1.39 for Rb, 4.07 for Hf and −1.06 for Br. A line's dipole needn't follow from the mean Born charges, since their principal values run from −2.21 to −0.38 for Br."]}, "run_times": {"this_property": ["r²SCAN+rVV10 finite-difference Γ-point phonons with their ground state (24 atoms, 12 k-points): 5.6 min on 16 vCPUs (Intel Xeon).", "r²SCAN DFPT permittivity and Born charges with their ground state (24 atoms, 12 k-points, further k-points of its own for the field's response): 36 s on 16 vCPUs (AMD EPYC).", "Together these used 99 vCPU-minutes."]}}